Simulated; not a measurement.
{"formula": "Pd8In2Ge", "space_group": "Immm", "property": "optical response and colour of a metal", "method": {"name": "r²SCAN", "program": "dft", "known_error": "In our tests on 21 metals, its reflectance near 633 nm missed the measured one by 4 percentage points in the median, but by 19 to 28 in copper, TiN and AuAl₂, and in an earlier test by 38 in VN."}, "notes": ["The spectrum is that of independent particles, without local fields or spin–orbit coupling. The free electrons' damping isn't calculated, but taken as 0.1 eV. The transitions between bands are smeared by 0.1 eV, and their lifetimes, which would smooth peaks and dips, are left out.", "A reflectance is a flat surface's at normal incidence, and the colour is that of its mirror reflection in daylight. They and ε are means over polarisations. The film is free-standing and has that mean ε, and the sunlight is AM1.5G. The sphere is far smaller than the wavelength, and a value for a range is a mean over photon energy.", "The lowest plasmon is taken as the first energy at which ε₁ rises through zero with an ε₂ under 2, or under 5 if that zero is sharp."], "structure": {"cell": {"a": 4.531, "b": 5.813, "c": 13.522}, "sites": [["Pd", "4g", 0, 0.2496, 0], ["Pd", "4i", 0, 0, 0.1806], ["Pd", "8l", 0, 0.2423, 0.3607], ["In", "4j", 0.5, 0, 0.3174], ["Ge", "2b", 0, 0.5, 0.5]], "relaxed_in": "r²SCAN", "starting_structure": "a calculated one from the Alexandria database"}, "values": {"unscreened_plasma_energy_of_free_electrons_eV": 4.88, "least_unscreened_plasma_energy_over_polarisations_eV": 4.11, "polarisation_of_plasmon_and_onset": "along c", "lowest_plasmon_eV": null, "interband_onset_eV": null, "reflectance_percent": {"450 nm": 54, "550 nm": 60, "633 nm": 63, "650 nm": 64}, "permittivity_at_633_nm": {"ε1": -9.3, "ε2": 17}, "interband_ε2": {"0.5 eV": 93, "0.75 eV": 51, "1 eV": 31, "1.25 eV": 25, "1.5 eV": 23, "2 eV": 16, "3 eV": 9.2, "5 eV": 5.3}, "plasmonic_quality_−ε1/ε2_at_633_nm": 0.55, "colour_CIELAB": {"L*": 82, "a*": 1, "b*": 6, "C*": 6}, "sunlight_absorbed_by_an_opaque_piece_percent": 34, "daylight_through_a_10_nm_film_percent": 29, "width_of_hyperbolic_range_eV": 0.0, "absorption_of_a_small_sphere_in_water_um2_per_um3": {"400 to 700 nm": 22, "700 to 1350 nm": 5.0}, "mean_interband_ε2_from_800_to_2500_nm": 39}, "ground_state": {"method": "r²SCAN", "program": "dft", "energy_above_hull_meV_per_atom": 58, "magnetic_order": "none"}, "notes_on_the_results": {"notes": ["The free electrons' plasma energy is 4.88 eV (5.1 along a, 4.1 along b and 5.3 along c). The plasmon is given for light polarised along c, where the crystal conducts best. That polarisation's ε₁ first rises through zero at 6.17 eV, but with an ε₂ of 4.0 that is too damped to count as a plasmon. With such a loss a zero counts only if its width is under a fifth of its energy, and this one's width is 4.91 eV. That polarisation has no plasmon up to 24 eV.", "For light polarised along c, the ε₂ of the transitions between bands is already over 1 at 0.3 eV, the lowest energy that is looked at, so no onset is given.", "At 633 nm, by axis, ε is −8.5 + 15i along a, −14 + 20i along b and −5.6 + 15i along c. Depending on the polarisation, it reflects 63% along a, 69% along b and 58% along c, a contrast of 11 points.", "The absorption of a small sphere of it in water has no strong, clear peak between 0.5 and 5 eV, but rises to 74 μm² per μm³ by 5 eV. The sphere's plasmon needs ε₁ near −3.5 and a small ε₂.", "From 5.46 eV to 6.16 eV, ε₁ is negative for one polarisation and positive for another. But to count as hyperbolic it has to be larger in size than ε₂ in both, and no such range is 0.05 eV wide. Within that stretch it comes nearest at 5.71 eV, where ε is −0.01 + 4.4i along a, 0.26 + 4.2i along b and −0.27 + 4.4i along c."]}, "run_times": {"this_property": ["r²SCAN single point with independent-particle optics (11 atoms, 320 k-points, 160-point k-mesh for the optics, 188 bands, k·p interpolation between the k-points): 2.5 min on 4 vCPUs (Intel Xeon)."]}}